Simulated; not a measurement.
{"formula": "Au2MnGe", "space_group": "Pmma", "property": "altermagnetism and spin splitting", "method": {"name": "r²SCAN", "program": "dft", "known_error": "Its classing of a given order agreed with a second analysis for all 137 antiferromagnets in our tests, so it is as sure as the calculated order and structure."}, "notes": ["These values belong to the calculated collinear order, which may well not be the real one, and another order would have others.", "The values leave out spin–orbit coupling.", "The remaining notes are on the crystal's structure and ground state.", "r²SCAN can give a metal moments that are too large, or that the real one lacks, and can choose the wrong order."], "caution": "The crystal's structure or ground state is in some doubt; see the notes after the results.", "structure": {"cell": {"a": 7.244, "b": 3.059, "c": 6.403}, "sites": [["Au", "4i", 0.0565, 0, 0.2152], ["Mn", "2f", 0.25, 0.5, 0.9128], ["Ge", "2e", 0.25, 0, 0.5624]], "relaxed_in": "r²SCAN", "starting_structure": "a calculated one from the Alexandria database"}, "values": {"is_altermagnet": false, "largest_spin_moment_within_a_sphere_μB": 4.11}, "ground_state": {"method": "r²SCAN", "program": "dft", "energy_above_hull_meV_per_atom": 113, "magnetic_order": "antiferromagnetic", "kind_of_order_is_decided_in_this_method": false}, "notes_on_the_results": {"notes": ["In the calculated order, spins are parallel out to 3.06 Å, and opposed in all of the Mn–Mn pairs at 3.79 Å and in all at 4.87 Å. The real crystal's pattern can be another.", "It isn't an altermagnet, since a translation takes one spin's atoms to the other's, which makes the two spins' bands the same at every k-point. None of the orders that were searched is one.", "The remaining notes are on the crystal's structure and ground state.", "The magnetic order is undecided, since the lowest states are too close to rank with confidence."]}}